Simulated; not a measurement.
{"formula": "Cu5O2(SeO3)2Cl2", "space_group": "P2_1/c", "property": "magnetic ground state among collinear orders", "method": {"name": "r²SCAN+U (U = 3 eV on Cu)", "program": "dft", "known_error": "It can choose the wrong order, or give one to a crystal that really has none, and on three antiferromagnets of divalent Cu in our tests, r²SCAN with a U made the strongest coupling 1.3 to 1.9 times the measured one. Its competing phases and elements may have used any of our builds. Put on one zero, their energies agreed within 0.13 meV per atom in nine of ten, but about one magnetic run in fifty ended in another state."}, "notes": ["The moments are spins alone, and a site's is that within a sphere whose radius is about 0.4 of its atom's shortest bond.", "A label such as Cu1 counts that element's sites, in the structure's order.", "In our tests on ten oxides and oxychlorides of divalent Cu, the gap in r²SCAN with a U missed measured ones by 0.4 eV on average, and was from 1.0 too narrow to 0.4 too wide."], "caution": "Some of these results are doubtful; see the notes after them.", "structure": {"cell": {"a": 5.446, "b": 8.126, "c": 11.108, "beta": 99.33}, "sites": [["Cu", "2a", 0, 0, 0], ["Cu", "4e", 0.4779, 0.0776, 0.8807], ["Cu", "4e", 0.4803, 0.2146, 0.6171], ["Se", "4e", 0.1356, 0.0892, 0.2857], ["Cl", "4e", 0.2807, 0.6543, 0.025], ["O", "4e", 0.0789, 0.5654, 0.3404], ["O", "4e", 0.2851, 0.2344, 0.7513], ["O", "4e", 0.3273, 0.1003, 0.027], ["O", "4e", 0.3499, 0.5597, 0.7607]], "relaxed_in": "r²SCAN+U (U = 3 eV on Cu)", "starting_structure": "a measured one from the Crystallography Open Database"}, "values": {"magnetic_order": "antiferromagnetic", "kind_of_order_is_decided_in_this_method": true, "net_moment_μB_per_formula_unit": 0.0, "site_moments_μB": {"Cu1": [0.66, -0.66], "Cu2": [0.68, -0.68], "Cu3": [0.65, -0.65], "Cl": [0.06, -0.06], "O1": [0.06, -0.06], "O3": [0.2, -0.2]}, "list_of_orders": [{"order": "the ground state's order (spins opposed in none of the Cu2–Cu2 pairs at 2.93 Å, none of the Cu2–Cu3 pairs at 2.96 Å, all of the Cu1–Cu2 pairs at 3.01 Å, all of the Cu2–Cu3 pairs at 3.12 Å, none at 3.14 Å and all of the Cu1–Cu3 pairs at 3.58 Å)", "energy_meV_per_magnetic_atom": -16.3}, {"order": "spins opposed in none of the Cu2–Cu2 pairs at 2.93 Å, none of the Cu2–Cu3 pairs at 2.96 Å, half of the Cu1–Cu2 pairs at 3.01 Å, all of the Cu2–Cu3 pairs at 3.12 Å, none at 3.14 Å and half of the Cu1–Cu3 pairs at 3.58 Å", "energy_meV_per_magnetic_atom": -14.6}, {"order": "spins opposed in none of the Cu2–Cu2 pairs at 2.93 Å, all of the Cu2–Cu3 pairs at 2.96 Å, none of the Cu1–Cu2 pairs at 3.01 Å, all of the Cu2–Cu3 pairs at 3.12 Å, all at 3.14 Å and all of the Cu1–Cu3 pairs at 3.58 Å", "energy_meV_per_magnetic_atom": -14.2}, {"order": "spins opposed in all of the Cu2–Cu2 pairs at 2.93 Å, all of the Cu2–Cu3 pairs at 2.96 Å, none of the Cu1–Cu2 pairs at 3.01 Å, all of the Cu2–Cu3 pairs at 3.12 Å, none at 3.14 Å and all of the Cu1–Cu3 pairs at 3.58 Å", "energy_meV_per_magnetic_atom": -11.2}, {"order": "parallel spins", "energy_meV_per_magnetic_atom": 0}]}, "ground_state": {"method": "r²SCAN+U", "program": "dft", "energy_above_hull_meV_per_atom": 0}, "notes_on_the_results": {"notes": ["By their coarse meshes of k-points, the list's energies can be several meV off.", "Spins are parallel out to 2.96 Å, and opposed in all of the Cu1–Cu2 pairs at 3.00 Å and in half of the Cu2–Cu3 pairs at 3.13 Å. The spins form alternating (001) layers, 1.3 to 2.9 Å apart.", "This is the lowest state found from 83 collinear starts. The list's distances and energies, per Cu, are from rougher runs with fewer k-points, on the structure relaxed from parallel spins. With the two compared states relaxed and with the full k-points, this state lies 18.4 meV per Cu below parallel spins. The list leaves out further states, from −12.9 up.", "The electrons with a U may settle in several states, and this is the lowest that a search found in this cell."]}}